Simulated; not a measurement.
{"formula": "C9H6FeO8", "space_group": "P-1", "property": "Bader charges", "method": {"name": "r²SCAN+rVV10, with Bader's analysis of the density", "program": "our DFT code", "known_error": "In our tests on over 100 crystals, our DFT code's and VASP's mean charges of an element differed by 0.01 e in the median, and by about 0.3 e at most, in perchlorates, where our DFT code's match a calculation with all the electrons."}, "notes": ["Sites are numbered by element in the order of the structure's list, and are given only where an element's atoms differ by 0.05 e or more.", "A Bader charge is not an oxidation state: in a salt it's usually smaller, and in an alloy it also counts how the atoms share the space.", "Our own script averages the atoms' charges, and gives any maximum of the density on a bond between two like atoms of a non-metal or metalloid to those atoms.", "The remaining notes are on the crystal's structure and ground state.", "In a crystal of molecules, the gap in r²SCAN+rVV10 was typically 35 to 45% narrower than by G₀W₀ in our tests."], "values": {"mean_charges_e": {"Fe": 0.94, "H": 0.07, "C": 0.89, "O": -1.18}, "charges_of_unlike_sites_e": {"C1": 1.08, "C2": 1.45, "C3": 0.4, "C4": 0.88, "C5": 1.05, "C6": 1.09, "C7": 1.1, "C8": 1.08, "C9": -0.06, "O1": -1.14, "O2": -1.18, "O3": -1.17, "O4": -1.17, "O5": -1.24, "O6": -1.18, "O7": -1.17, "O8": -1.19}, "mean_basin_volumes_Å3": {"Fe": 8.0, "H": 6.6, "C": 8.4, "O": 17.7}}, "structure": {"cell": {"a": 6.255, "b": 8.768, "c": 10.571, "alpha": 86.94, "beta": 89.04, "gamma": 68.75}, "sites": [["Fe", "2i", 0.159, 0.2203, 0.321], ["H", "2i", 0.0518, 0.8096, 0.0674], ["H", "2i", 0.1286, 0.1616, 0.7961], ["H", "2i", 0.2064, 0.0139, 0.9265], ["H", "2i", 0.401, 0.5658, 0.1118], ["H", "2i", 0.4478, 0.5921, 0.2765], ["H", "2i", 0.4895, 0.2852, 0.8438], ["C", "2i", -0.002, 0.7896, 0.5363], ["C", "2i", 0.0459, 0.8825, 0.7553], ["C", "2i", 0.0641, 0.1008, 0.8719], ["C", "2i", 0.0898, 0.5544, 0.7143], ["C", "2i", 0.2488, 0.5262, 0.8322], ["C", "2i", 0.2597, 0.2362, 0.161], ["C", "2i", 0.3244, 0.3249, 0.3921], ["C", "2i", 0.3807, 0.0223, 0.3498], ["C", "2i", 0.4891, 0.4083, 0.8201], ["O", "2i", 0.072, 0.9831, 0.1817], ["O", "2i", 0.0979, 0.8025, 0.4479], ["O", "2i", 0.11, 0.4344, 0.6579], ["O", "2i", 0.1629, 0.5862, 0.9296], ["O", "2i", 0.2531, 0.834, 0.7462], ["O", "2i", 0.3427, 0.2315, 0.0639], ["O", "2i", 0.4249, 0.3914, 0.4391], ["O", "2i", 0.4749, 0.1005, 0.63]], "relaxed_in": "r²SCAN+rVV10", "starting_structure": "a measured one from the Crystallography Open Database"}, "ground_state": {"method": "r²SCAN+rVV10", "program": "our DFT code", "energy_above_hull_meV_per_atom": 334, "magnetic_order": "none"}, "notes_on_the_results": {"notes": ["The basins leave out 2% of the cell, where the density is under 0.001 electrons per bohr³."]}, "run_times": {"this_property": ["Our DFT code, r²SCAN+rVV10 single point with Bader charges (48 atoms, 80 k-points): 57 s on 16 vCPUs (Intel Xeon)."]}}